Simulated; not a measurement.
{"formula": "HfRuGe", "space_group": "P-62m", "property": "orbital make-up of the electronic states", "method": {"name": "r²SCAN, with Löwdin's projections of the states", "program": "our DFT code", "known_error": "In our tests on 61 crystals, our DFT code and VASP agreed within 0.05 eV on a centre and 1 point on a share nine times in ten, but another choice of orbitals often changes a share by 10 to 60% of itself, and typically moves a centre by 0.1 eV, or by 0.3 for an early metal's d and 0.7 for a metal's p."}, "notes": ["Our DFT code projects the states on free atoms' orbitals, made orthogonal by Löwdin's method, and our own script averages over energy, so counts and shares are approximate.", "A shell's centre is the mean energy of the middle 80% of its filled states, over all its element's atoms, and its marks are the means around their 10% and 90% points. Its count includes its share of the bonds, so a formally empty shell has one too.", "Energies are from the Fermi level, and states are counted down to −12 eV, or −17 for Hf 5d, Ge 4s and Ge 4p. A shell may have gaps between its marks, so its centre is a mean and needn't be a level. Weight in a distant band can pull a mark far out, and the centre too.", "Densities of states are of both spins, and are converged to about 5%, except beside narrow peaks and in dips. Those at the Fermi level are averaged over about 0.1 eV, so beside a steep edge they take in its tail.", "The rest of the states lies in shells that aren't named, such as most elements' outer s, or in no orbital, as between the atoms. Most metals' empty p shells aren't projected on, so their neighbours' counts and shares take in part of that weight.", "These states are calculated without spin–orbit coupling, which would split Hf 5d.", "The remaining notes are on the crystal's structure and ground state.", "A real form can lie above another if it is made at high pressure or temperature. DFT can also misrank two forms, as r²SCAN puts rutile above anatase, and hcp Co above bcc."], "structure": {"cell": {"a": 6.712, "c": 3.735}, "sites": [["Hf", "3f", 0.4143, 0, 0], ["Ru", "3g", 0.7539, 0, 0.5], ["Ge", "1a", 0, 0, 0], ["Ge", "2d", "1/3", "2/3", 0.5]], "relaxed_in": "r²SCAN", "starting_structure": "a calculated one from the Materials Project"}, "values": {"filled_shells": {"Hf 5d": {"electrons_per_atom": 3.0, "centre_eV": -3.0, "lower_mark_eV": -7.4, "upper_mark_eV": -0.9}, "Ru 4d": {"electrons_per_atom": 7.4, "centre_eV": -2.7, "lower_mark_eV": -5.1, "upper_mark_eV": -1.0}, "Ge 4s": {"electrons_per_atom": 1.2, "centre_eV": -9.97, "lower_mark_eV": -10.9, "upper_mark_eV": -6.3}, "Ge 4p": {"electrons_per_atom": 3.0, "centre_eV": -3.98, "lower_mark_eV": -6.0, "upper_mark_eV": -1.5}}, "states_at_the_fermi_level_per_eV_per_atom": 0.36, "mean_states_per_eV_per_atom_in_ranges_from_the_fermi_level": {"−1.5 to 0 eV": 0.58, "−0.3 to 0 eV": 0.3, "0 to 0.3 eV": 0.47, "0 to 1.5 eV": 0.55}, "shares_at_the_fermi_level_percent": {"Ru 4d": 45, "Hf 5d": 33, "Ge 4p": 15, "Ge 4s": 1, "the rest": 5}, "states_at_the_fermi_level_per_eV_per_atom_of_its_element": {"Hf 5d": 0.36, "Ru 4d": 0.48, "Ge 4s": 0.014, "Ge 4p": 0.16}}, "ground_state": {"method": "r²SCAN", "program": "our DFT code", "energy_above_hull_meV_per_atom": 20, "magnetic_order": "none"}, "notes_on_the_results": {"notes": ["Within 1.5 eV of the Fermi level the density of states, per eV and atom and averaged over about 0.1 eV, is highest (1.11) at the lower end of that range. Within 1.5 eV of the Fermi level it is lowest (0.29) at −0.25 eV.", "The remaining notes are on the crystal's structure and ground state.", "The crystal lies 20 meV per atom above another structure of this formula, one built by analogy with a form of ZrRuGe, in space group Ima2."]}, "run_times": {"this_property": ["Our DFT code, r²SCAN single point with density of states (9 atoms, 360 k-points, 2,592-point k-mesh for the density of states): 28 s on 16 vCPUs (AMD EPYC)."]}}